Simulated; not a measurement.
{"formula": "(NO2)SbF6", "space_group": "Cmmm", "property": "relaxed structure and formation energy", "method": {"name": "r²SCAN+rVV10", "program": "dft", "known_error": "On crystals of molecules or chains in our tests, it missed measured formation enthalpies by 0.07 eV per atom and volumes by 3% on average; but in 131 F-rich crystals, r²SCAN+rVV10, mostly without a U, made every volume smaller than the measured one, by 6% on average. Its competing phases and elements may have used any of our builds. Put on one zero, their energies agreed within 0.13 meV per atom in nine of ten, but about one magnetic run in fifty ended in another state."}, "notes": ["The values with spin–orbit coupling rest on a further run, with no atom moved. All the others leave it out.", "The hull is built from a list of measured and predicted phases of these elements, in the same method. Most of those were relaxed by a learned potential and then loosely by DFT, which in a few left the potential's cell as it was.", "The cohesive energy is relative to free atoms, and not to free molecules.", "A label such as F1 counts that element's sites, in the structure's order.", "Our list of phases has no other structure of this formula, so none was compared.", "In a crystal of molecules, the gap in r²SCAN+rVV10 was typically 35 to 45% narrower than by G₀W₀ in our tests."], "structure": {"cell": {"a": 6.795, "b": 6.857, "c": 5.547}, "sites": [["Sb", "2a", 0, 0, 0], ["N", "2c", 0.5, 0, 0.5], ["O", "4j", 0, 0.3375, 0.5], ["F", "4i", 0, 0.2749, 0], ["F", "8o", 0.1938, 0, 0.2462]], "relaxed_in": "r²SCAN+rVV10", "before_relaxation": {"source": "a calculated one from the Materials Project", "space_group": "Cmmm", "cell": {"a": 7.02, "b": 7.875, "c": 5.618}, "sites": [["Sb", "2a", 0, 0, 0], ["N", "2c", 0.5, 0, 0.5], ["O", "4j", 0, 0.3554, 0.5], ["F", "4i", 0, 0.2433, 0], ["F", "8o", 0.1935, 0, 0.2422]]}}, "values": {"formation_energy_eV_per_atom": -1.8, "energy_above_hull_meV_per_atom": 0, "cohesive_energy_eV_per_atom": 3.66, "band_gap_eV": 4.3, "gap_is_direct": false, "least_direct_gap_eV": 4.38, "density_g_per_cm3": 3.62, "volume_Å3_per_atom": 12.92, "magnetic_order": "none", "formation_energy_with_spin_orbit_eV_per_atom": -1.796, "band_gap_with_spin_orbit_eV": 4.29, "least_direct_gap_with_spin_orbit_eV": 4.37, "dimensions_of_bonding": 0, "is_polar": false, "nearest_neighbours_Å": {"N–O": 1.11, "Sb–F": 1.88}, "neighbours": {"Sb": "6 F (2 at 1.88 and 4 at 1.90 Å) [SbF₆ octahedron]", "N": "2 O at 1.11 Å (180° apart)", "O": "1 N at 1.11 Å", "F1": "1 Sb at 1.88 Å", "F2": "1 Sb at 1.90 Å"}, "lowest_mixture_of_other_formulas": [{"formula": "SbNOF6", "space_group": "R3", "share_of_atoms": 0.9, "formation_energy_eV_per_atom": -1.907, "structure_is_from": "our own calculations"}, {"formula": "O2", "space_group": "C2/m", "share_of_atoms": 0.1, "formation_energy_eV_per_atom": -0.068, "structure_is_from": "the Materials Project"}], "energy_above_that_mixture_meV_per_atom": -77}, "notes_on_the_results": {"notes": ["DFT reaches this structure both by itself and after a learned potential has taken the relaxation's first steps. No distortion of lower symmetry was looked for, except any that an order of spins or orbitals brings, so the crystal may be unstable against one.", "The strongest bonds, judged by their lengths, form separate SbF₆ and NO₂ groups, and the shortest contact between those is N–F at 2.51 Å.", "The formation energy is relative to rhombohedral Sb, N₂ molecules, O₂ molecules and F₂ molecules.", "The relaxed crystal is itself among the listed phases, one from OQMD.", "No moments survive from a start with parallel spins.", "The band gap is indirect, from the zone-boundary point k = (0.5, 0.5, 0) to the zone-boundary point k = (0, 1, 0.5). The least direct gap lies at the zone-boundary point k = (0, 1, 0). Here k is in the reciprocal axes of the conventional cell."]}, "run_times": {"relaxation_and_ground_state": ["r²SCAN+rVV10 single point, 3 runs (10 atoms): from 7 s (48 k-points) to 12 s (60 k-points, spin-polarised) on 4 vCPUs (AMD EPYC), summing to 30 s.", "r²SCAN+rVV10 relaxation, 3 runs (10 atoms): from 6 s (48 k-points, 2 steps) to 19 s (64 k-points, 9 steps) on 4 vCPUs (AMD EPYC), summing to 41 s.", "r²SCAN+rVV10 relaxation (10 atoms, 288 k-points, 2 steps): 8 s on 16 vCPUs (AMD EPYC).", "r²SCAN+rVV10 single point with band energies, 2 runs (10 atoms, 64 k-points): 9 s (bands at 21 k-points) and 13 s (bands at 91 k-points) on 4 vCPUs (AMD EPYC).", "r²SCAN+rVV10+SOC single point with band energies (10 atoms, 48 k-points, bands at 12 k-points): 6 s on 16 vCPUs (AMD EPYC).", "Together these used 9.9 vCPU-minutes."]}}